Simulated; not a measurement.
{"formula": "CdSb2", "space_group": "P4_32_12", "property": "refractive index and optical absorption", "method": {"name": "r²SCAN+rVV10 by independent particles, moved to HSE06's gap, without excitons, local fields, phonons or spin–orbit coupling", "program": "dft", "known_error": "In our tests on 54 crystals with direct gaps over 1.2 eV, it missed the refractive index measured below the gap by 3% on average, while Abbe numbers were about a quarter too high, and absorption near the edge was often only half the measured."}, "notes": ["If p, d or f levels of Sb form a band edge, spin–orbit coupling mixes them, which can shrink the spread between polarisations.", "The onsets share the error of HSE06's gap. In our tests on 150 semiconductors to which it gave 1 to 4 eV, HSE06 missed the measured gap by 0.3 eV on average, and was up to about 1 eV too narrow in ionic ones.", "The remaining notes are on the crystal's structure and ground state.", "Without spin–orbit coupling, a narrow gap in r²SCAN+rVV10 of a compound of Sb, Te, Hg or Tl can be too wide as well as too narrow."], "caution": "Some of these results are doubtful; see the notes after them.", "values": {"refractive_index_at_long_wavelengths": 3.43, "electronic_permittivity": 11.7, "refractive_index_at_589_nm": 4.47, "refractive_index_at_589_nm_by_polarisation": {"across c": 4.5, "along c": 4.43}, "birefringence_at_long_wavelengths": 0.071, "birefringence_at_589_nm": 0.07, "abbe_number": null, "onset_of_direct_absorption_at_1_per_μm_eV": 1.35, "onset_above_band_gap_eV": 0.15, "onset_of_direct_absorption_at_10_per_μm_eV": 1.77, "direct_absorption_at_589_nm_per_μm": 24, "efficiency_of_an_ideal_solar_cell_0.5_μm_thick_by_direct_absorption_percent": 29.3}, "structure": {"cell": {"a": 6.173, "c": 22.24}, "sites": [["Cd", "8b", 0.1441, 0.3603, 0.3009], ["Sb", "8b", 0.0087, 0.0204, 0.377], ["Sb", "8b", 0.1718, 0.3098, 0.804]], "relaxed_in": "r²SCAN+rVV10", "starting_structure": "a guess, made by putting other elements into another crystal's structure, and relaxing or resizing it with learned potentials"}, "ground_state": {"method": "r²SCAN+rVV10", "program": "dft", "energy_above_hull_meV_per_atom": 37, "magnetic_order": "none"}, "notes_on_the_results": {"notes": ["Every transition is moved up by 0.32 eV, which makes the least direct gap 1.20 eV, as in HSE06. That is also its band gap.", "The transition across r²SCAN+rVV10's least direct gap, at M, is allowed: its Kane energy 2|p|²/m is 1.87 eV, as a mean over polarisations (0.00 across c and 5.6 along c). Several states lie at each end, and the Kane energy is summed over those at one end.", "Some polarisation reaches 1 per μm at 1.22 eV, and at 1.47 eV all of them do, a spread of 0.25 eV. By axis, it is first reached at 1.47 eV across c and 1.22 eV along c.", "Up to 8 eV, the mean ε₂, smoothed by 0.1 eV, has peaks of 14 at 2.5 eV and 15 at 3.9 eV.", "Light of 589 nm lies above the direct gap, so the index there is the real part of a complex one, which we haven't tested and which can change fast with the wavelength. The mean index doesn't rise from 656 nm to 486, where it is 4.37 and 3.81, so it has no Abbe number.", "Sunlight (AM1.5G) offers 40.1 mA/cm² above the band gap of 1.20 eV, of which a film 500 nm thick on a mirror, with no reflection at its front, absorbs 35.3. With only the radiative loss of a perfect absorber with that gap, a film's efficiency would be 29.3%.", "Spin–orbit coupling, which is left out, narrows the least direct gap by 0.07 eV, and may move the onsets by as much.", "The remaining notes are on the crystal's structure and ground state.", "Another structure of this formula, one built by analogy with a form of CdAs₂, in space group I4_122, lies 17 meV per atom below the crystal."]}, "run_times": {"this_property": ["HSE06 single point with band energies (24 atoms, 18 k-points, bands at 6 k-points): 67 s on 32 vCPUs (AMD EPYC).", "r²SCAN+rVV10 single point with independent-particle optics (24 atoms, 32 k-points, 16-point k-mesh for the optics, 344 bands, k·p interpolation between the k-points): 3.1 min on 4 vCPUs (AMD EPYC).", "r²SCAN+rVV10 single point with independent-particle optics (24 atoms, 32 k-points, 1 k-point for the optics, 40 empty bands): 39 s on 16 vCPUs (AMD EPYC).", "Together these used 58 vCPU-minutes."]}}